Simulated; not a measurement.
{"formula": "BiFeO3", "space_group": "R3c", "property": "surface energy and band edges", "of": {"face": "(1 0 -1 4)", "terminations": ["half a plane of O, with O at 0.38 Å and Bi at 1.08 Å beneath it as cut", "half a plane of O, with O at 1.14 Å and Fe at 1.41 Å beneath it as cut"]}, "method": {"name": "r²SCAN+U (U = 2.5 eV on Fe) on a slab", "program": "dft"}, "notes": ["The cut leaves half of one plane on each side, and a face that ends in a whole plane can have very different values.", "The cut breaks 9.0 Bi–O (2.28 to 2.51 Å) and 9.0 Fe–O (1.96 to 2.11 Å) bonds per nm², for the two new faces together.", "The slab's two sides differ, so its energy and stress are their means, and any pair of numbers is in the order of the terminations.", "With a U, the d or f electrons at a face may have several states, and no other was sought.", "The slab is bare and stoichiometric. A learned potential (PET-OMat) chose its cut.", "The values leave out spin–orbit coupling.", "The remaining notes are on the crystal's structure and ground state.", "In our tests on oxides, the gap in r²SCAN with a U missed measured ones by 0.5 eV on average, and was about as often too wide as too narrow.", "r²SCAN+U can choose the wrong magnetic order, or give one to a crystal that really has none."], "caution": "Some of these results are doubtful; see the notes after them.", "values": {"mean_surface_energy_J_per_m2": null, "ionisation_energy_eV": null, "electron_affinity_eV": null}, "structure": {"cell": {"a": 5.586, "c": 13.906}, "sites": [["Bi", "6a", 0, 0, 0], ["Fe", "6a", 0, 0, 0.2207], ["O", "18b", 0.1094, 0.352, 0.2854]], "relaxed_in": "r²SCAN+U (U = 2.5 eV on Fe)", "starting_structure": "a measured one from the Crystallography Open Database", "slab": {"atoms": 60, "thickness_A": 16.9, "surface_cell": {"a": 5.59, "b": 7.94, "gamma": 90.0}}}, "ground_state": {"method": "r²SCAN+U", "program": "dft", "energy_above_hull_meV_per_atom": 4, "magnetic_order": "antiferromagnetic"}, "notes_on_the_results": {"notes": ["As cut, the slab has an electric field inside, from a polar cut or from charge that passes between its sides, and it wasn't relaxed. Another termination of this face needn't have one. Such a field tilts a slab's levels, and makes its energy depend on its thickness. So its figures are unreliable, and none is given as a value."], "on_the_method": {"known_error": "None applies, since it gives no value."}}, "run_times": {"this_property": ["The learned potential PET-OMat, first guess at the structure, which DFT may not use (10 atoms): 9 s on 4 vCPUs (AMD EPYC).", "The learned potential PET-OMat, screening and relaxations of candidate slabs, 5 runs (at most 96 atoms): from 46 s (1 face) to 4.1 min (13 faces) on 16 vCPUs (AMD EPYC), summing to 9.6 min.", "r²SCAN+U single point, 16 runs (spin-polarised): from 26 s (20 atoms, 81 k-points) to 10 min (80 atoms, 9 k-points, cell with vacuum) on 16 vCPUs, summing to 61 min.", "r²SCAN+U single point, 5 runs (10 atoms, spin-polarised): from 49 s (108 k-points) to 61 s (96 k-points) on 4 vCPUs (Intel Xeon), summing to 4.8 min.", "r²SCAN+U single point, 2 runs (spin-polarised, cell with vacuum): 20 min (50 atoms, 100 k-points) and 51 min (60 atoms, 70 k-points) on 32 vCPUs (AMD EPYC).", "r²SCAN+U relaxation in a fixed cell, 5 runs (spin-polarised, cell with vacuum): from 5.7 min (30 atoms, 9 k-points, 10 steps) to 43 min (80 atoms, 4 k-points, 20 steps) on 16 vCPUs, summing to 97 min.", "r²SCAN+U single point with band energies, 2 runs (spin-polarised, cell with vacuum): 6.5 min (50 atoms, 16 k-points, bands at 38 k-points) and 10 min (60 atoms, 12 k-points, bands at 29 k-points) on 16 vCPUs (AMD EPYC).", "r²SCAN+U single point with band energies (10 atoms, 4×4×4 k-mesh, bands at 1 k-point, spin-polarised): 18 s on 4 vCPUs (Intel Xeon).", "HSE06 single point with band energies (10 atoms, 4×4×4 k-mesh, bands at 4 k-points, spin-polarised): 47 s on 16 vCPUs (AMD EPYC 9R45).", "HSE06 single point, 2 runs (spin-polarised, cell with vacuum): 22 min (30 atoms, 9 k-points) and 28 min (40 atoms, 6 k-points) on 16 vCPUs (Intel Xeon).", "Together these used 101 vCPU-hours.", "These runs were for 6 cuts of its faces together."]}}